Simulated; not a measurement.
{"formula": "SrNi3", "space_group": "R-3m", "property": "optical response and colour of a metal", "method": {"name": "r²SCAN", "program": "dft", "known_error": "In our tests on 21 metals, its reflectance near 633 nm missed the measured one by 4 percentage points in the median, but by 19 to 28 in copper, TiN and AuAl₂, and in an earlier test by 38 in VN."}, "notes": ["The spectrum is that of independent particles, without local fields or spin–orbit coupling. The free electrons' damping isn't calculated, but taken as 0.1 eV. The transitions between bands are smeared by 0.1 eV, and their lifetimes, which would smooth peaks and dips, are left out.", "These are the figures of the magnetic order that is given, and can change much with that order. The plasma energy and colour can be far off if the moments are false.", "The lowest plasmon is taken as the first energy at which ε₁ rises through zero with an ε₂ under 2, or under 5 if that zero is sharp. The strongest peak of energy loss can lie far higher."], "caution": "The crystal's structure or ground state is in some doubt; see the notes after the results.", "values": {"unscreened_plasma_energy_of_free_electrons_eV": 4.06, "least_unscreened_plasma_energy_over_polarisations_eV": 1.94, "polarisation_of_plasmon_and_onset": "across c", "lowest_plasmon_eV": 7.17, "interband_onset_eV": null, "reflectance_percent": {"450 nm": 53, "550 nm": 51, "633 nm": 54, "650 nm": 54}, "permittivity_at_633_nm": {"ε1": -2.9, "ε2": 13}, "interband_ε2": {"0.5 eV": 64, "0.75 eV": 25, "1 eV": 25, "1.25 eV": 21, "1.5 eV": 15, "2 eV": 12, "3 eV": 9.5, "5 eV": 3.7}, "plasmonic_quality_−ε1/ε2_at_633_nm": 0.23, "colour_CIELAB": {"L*": 77, "a*": 3, "b*": -1, "C*": 3}, "sunlight_absorbed_by_an_opaque_piece_percent": 43, "daylight_through_a_10_nm_film_percent": 32, "width_of_hyperbolic_range_eV": 0.19, "absorption_of_a_small_sphere_in_water_um2_per_um3": {"400 to 700 nm": 18, "700 to 1350 nm": 4.6}, "mean_interband_ε2_from_800_to_2500_nm": 26}, "structure": {"cell": {"a": 4.038, "c": 15.322}, "sites": [["Sr", "3a", 0, 0, 0], ["Ni", "3b", 0, 0, 0.5], ["Ni", "6c", 0, 0, 0.1847]], "relaxed_in": "r²SCAN", "starting_structure": "a calculated one from the Alexandria database"}, "ground_state": {"method": "r²SCAN", "program": "dft", "energy_above_hull_meV_per_atom": 27, "magnetic_order": "ferromagnetic", "kind_of_order_is_decided_in_this_method": false}, "notes_on_the_results": {"notes": ["A reflectance is a flat surface's at normal incidence, and the colour is that of its mirror reflection in daylight. They and ε are means over polarisations. The film is free-standing, and the sunlight is AM1.5G. The sphere is far smaller than the wavelength, and a value for a range is a mean over photon energy.", "The crystal is so anisotropic that the film is calculated from the whole tensor of ε, and not from its mean. The film's value is the daylight that passes through flat grains which are much wider than the wavelength, averaged over all their orientations, for unpolarised light that falls face on. A single crystal 10 nm thick would pass 28 to 36%, depending on its orientation. A film whose grains are far smaller than its thickness would pass 33%, by Bruggeman's effective medium. We haven't tested either model of the grains against a measured film, and grains of a size between them can give a value outside both.", "The free electrons' plasma energy is 4.06 eV (4.8 across c and 1.9 along c). The plasmon is given for light polarised across c, where the crystal conducts best. With the transitions between bands, the lowest plasmon lies at 7.17 eV, where that polarisation's ε₁ rises through zero and ε₂, with the free electrons' part, is 1.1. By axis, the lowest plasmons are: 7.17 eV across c and none under 8 eV (a zero at 0.48 eV is too damped) along c.", "For light polarised across c, the ε₂ of the transitions between bands is already over 1 at 0.3 eV, the lowest energy that is looked at, so no onset is given. A clear window, in which it stays under 1 just above the plasmon, is looked for only where the plasmon lies under 5 eV.", "At 633 nm, by axis, ε is −8.7 + 14i across c and 8.9 + 9.2i along c. Depending on the polarisation, it reflects 63% across c and 35% along c, a contrast of 28 points.", "The absorption of a small sphere of it in water has no strong, clear peak between 0.5 and 5 eV, but rises to 144 μm² per μm³ by 5 eV. The sphere's plasmon needs ε₁ near −3.5 and a small ε₂.", "From 0.61 eV to 0.80 eV the crystal is hyperbolic: ε₁ is negative for one polarisation and positive for another, and in both larger in size than ε₂. The loss matters least at 0.68 eV, where ε is −62 + 50i across c and 7.5 + 5.5i along c. Its lower end is set by the positive ε₁, and just beyond it ε is 5.4 + 5.6i along c. Its upper end is set by the negative ε₁, and just beyond it ε is −36 + 36i across c.", "The remaining notes are on the crystal's structure and ground state.", "The magnetic order is undecided, since the lowest states are too close to rank with confidence. DFT often gives a metal weak moments that the real one lacks, so this one's may not be real."]}, "run_times": {"this_property": ["r²SCAN single point with independent-particle optics (4 atoms, 4,000 k-points, 76 bands, k·p interpolation between the k-points, spin-polarised): 66 s on 16 vCPUs (AMD EPYC)."]}}